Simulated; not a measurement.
{"defect": "a vacancy of Al", "place": "6.0 Å into the Al₀.₅Ga₀.₅N from interface 2, the N face, (000-1), of GaN against Al₀.₅Ga₀.₅N", "stack": "Al₀.₅Ga₀.₅N on GaN(0001)", "series": ["the Al vacancy in a stack of Al₀.₅Ga₀.₅N on GaN(0001), by its depth at interface 1, the Ga face, (0001), of GaN under Al₀.₅Ga₀.₅N"], "model": "The clean cell has 320 atoms and is 12.7 × 11.0 Å in the plane. It repeats 13 Å of GaN and 13 Å of Al₀.₅Ga₀.₅N, with no vacuum. The cell is a coherent (0001) superlattice of 13 Å of GaN and 13 Å of Al₀.₅Ga₀.₅N, with GaN's r²SCAN lattice constant in the plane (a = 3.184 Å). The Al₀.₅Ga₀.₅N is stretched by 1.3%. An alloy is ordered, so that each site's four neighbours have their sublattice's mean composition, and its band edges differ somewhat from a random one's. The stack has no carriers to screen its interfaces' polarisation charges, so each layer has a field, and there is no electron gas. It was built from the ideal lattices, and r²SCAN relaxed its atoms and its period.", "method": "Plane-wave PAW DFT in our DFT code, with waves that fade out about a cutoff of 510 eV and end at 561, the one k-point (¼, ¼, ¼) and 0.01 eV of Gaussian smearing. The meta-GGA r²SCAN and the screened hybrid HSE06 each relaxed all the atoms, at a fixed lattice. The learned potential PET-MAD, which knows no charge, relaxed 86 starts near this site and proposed 32 forms. Rough neutral single points, and then the relaxed states' orbitals, suggested which charges could be stable with the Fermi level between about -0.5 and 3.7 eV on HSE06's scale below. No charge past ±4 was tried, nor past ±2 in a cell that differs from the clean one only by an O atom or an added H. r²SCAN relaxed the likeliest forms, and some that were built by rule, with the charge +4, +3, +2, +1, 0, −1, −2 or −3. In each charge that it held, it also relaxed any new form among the lowest two that another learned potential found from those forms and 32 or more distortions. That search had two rounds, whose starts and forms are counted together, repeats included. The second had more and other distortions, and handed up to twice as many forms to r²SCAN. HSE06 relaxed the lowest of them and further starts, with the charge +4, +3, +2, +1, 0, −1, −2 or −3. Each charge's lowest state was then solved again, in every functional, with a free spin and a search for lower electronic states. A charge counts only if it stays at the defect. Its periodic images are removed by this study's own solution of Komsa and Pasquarello's model, with a Gaussian charge and a fitted dipole between layers of calculated permittivity, lined up at the far atoms. As a check, HSE06 relaxed each state again in a cell of twice the area, without that search. A layer's band edges are calculated apart, in the same functional on a k-mesh, and lined up by the potential at its inner atoms. They are the bulk material's, and lack a thin layer's confinement, though a monolayer's are those of the lone sheet. A crystal's have r²SCAN's shift from spin–orbit coupling, which nothing else has, and a glass's lie in the tails of its bands. No energy has vibrations or temperature.", "known_errors": "Against 10 measured levels of dangling bonds at Si and SiC under SiO₂, HSE06 was 0.58 eV off on average (28% of the gap). That failed our check, as it did no better between like cases than predicting no change. On Si its +1/0 levels were on average 0.31 eV too low (28%), and its 0/−1 levels 0.13 eV too high (12%). On SiC those of a C adatom over a second-layer C, which may not be the measured centre, were 2.01 eV too high (62%). Against 46 measured levels of main-group defects in bulk crystals, placed in the middle of such stacks' channels, HSE06 gave a value for 43, and was 0.13 eV off on average (7% of the gap). That missed our marks, but beat predicting no change between like cases. Against 24 measured levels of transition metals placed likewise, HSE06 was 0.18 eV off on average (13% of the gap). That passed our check. Against 7 measured valence offsets of heterojunctions, HSE06 was 0.12 eV off on average (23% of their size). That missed our marks, but beat predicting no change between like cases. HSE06's isotropic hyperfine couplings were a median of 22% from 9 measured ones. That missed our marks, but beat predicting no change between like cases. A 4×4 k-mesh moved r²SCAN's formation energies of seven defects by up to 0.03 eV (about 1%) in a stack on Si that is 12 Å wide, and a Si vacancy's by 0.18 eV (about 5%) in one of 11 Å. The search for forms had one round unless the method says two, and it can miss a lower one, above all in a glass. After one round, a harder search put some charge over 0.1 eV lower in r²SCAN in 18 of 70 random defects, by 0.55 eV on average (19% of those formation energies) and up to 1.3. After two, a third round did so in 8 of 50 others, by 0.47 eV on average (23% of those formation energies) and up to 1.0. A state with fewer than two unpaired electrons had our DFT code's light search for lower electronic states, and its standard one lowered none of 180 such states. In 139 defects, VASP's r²SCAN levels on the same structures differed by 0.02 eV on average (0.8% of the first layer's HSE06 gap).", "notes": ["In HSE06's charge +4, +3 and +2 a neighbouring N has moved into the vacant site and left its own, which makes another defect. So a level between such a charge and another joins two different defects.", "A cell of twice the area moves HSE06's energy of charge +4 by +0.19 eV and +3 by +0.19 eV, so the values aren't converged to better than that.", "HSE06's charge +1 has opposed spins, and is a broken-symmetry state.", "At a level outside the gap of GaN, one of the two charges would in time give its carrier to those bands. It stays at the defect here, since this thin cell's gap is wider or its own atoms hold it."], "conventions": "Edges, levels and orbitals count from each functional's own valence edge of GaN, where that layer comes nearest to the defect. A formation energy has the Fermi level there, and exchanges atoms with fcc Al. A solid element has its r²SCAN structure, a dense k-mesh, and no spin unless it's Cr, Mn, Fe, Co or Ni. A hybrid's energy for a metal is a doubtful zero, as the program often warned there of an unstable state, and its search lowered Co and Ni by 0.1 to 0.3 eV an atom. Atoms keep their numbers in the clean stack. The near atoms' places count from the defect's centre, with z across the layers. Each is at its periodic image nearest that, so a bond may cross the cell's edge. An IAO charge is an atom's charge in our DFT code's intrinsic atomic orbitals. A distortion includes any shift of whole layers against each other, which so small a cell can exaggerate.", "the_site_in_the_clean_stack_in_HSE06": {"atoms": [{"atom": "Al241", "bonds_angstrom": ["N 1.893", "N 1.902", "N 1.910", "N 1.910"], "bond_angles_degrees": [107.8, 107.8, 108.6, 109.8, 109.8, 112.9], "iao_charge": 1.08}], "distances_between_its_neighbours_angstrom": [3.07, 3.07, 3.08, 3.12, 3.12, 3.18]}, "band_edges_eV": {"HSE06": {"GaN": {"valence": 0.0, "conduction": 3.21}, "Al₀.₅Ga₀.₅N": {"valence": -0.47, "conduction": 3.68}}, "HISS": {"GaN": {"valence": 0.0, "conduction": 4.06}, "Al₀.₅Ga₀.₅N": {"valence": -0.52, "conduction": 4.54}}, "TASK": {"GaN": {"valence": 0.0, "conduction": 3.11}, "Al₀.₅Ga₀.₅N": {"valence": -0.49, "conduction": 3.68}}, "r²SCAN": {"GaN": {"valence": 0.0, "conduction": 2.36}, "Al₀.₅Ga₀.₅N": {"valence": -0.46, "conduction": 2.9}}, "G₀W₀ from HSE06, in the bulk crystal, on HSE06's scale, with no like correction to the defect's levels": {"known_error": "G₀W₀'s edges aren't shown to be better than the hybrids'. It has no vertex terms or vibrations, its gap of Si is 1.41 eV, or 26% over the 1.12 measured at room temperature, and a start from r²SCAN made seven crystals' gaps 6 to 15% narrower.", "GaN": {"valence": -0.8, "conduction": 3.11}, "Al₀.₅Ga₀.₅N": {"valence": -1.33, "conduction": 3.66}}}, "lowest held charges as the Fermi level rises through the gap of GaN": {"HSE06": ["+3", "0", "−1", "−2", "−3"], "HISS": ["+4", "+3", "+1", "0", "−1", "−2", "−3"], "TASK": ["0", "−1", "−2", "−3"], "r²SCAN": ["0", "−1", "−2", "−3"]}, "charge_transition_levels": [{"charges": "+4/+3", "eV": {"HSE06": -0.15, "HISS": 0.27, "TASK": -0.72, "r²SCAN": -0.65}, "against GaN": {"under the valence edge": ["HSE06", "TASK", "r²SCAN"], "in the gap": ["HISS"]}, "in_HSE06": {"both_charges_can_be_the_lowest": true, "mass_weighted_distortion_angstrom_root_u": 1.9, "from the edges of GaN, eV": {"over_valence": -0.15, "under_conduction": 3.36}, "from the edges of Al₀.₅Ga₀.₅N, eV": {"over_valence": 0.32, "under_conduction": 3.83}, "at the fixed atoms of charge +4": {"vertical_level_eV": 0.59, "relaxation_energy_eV": 0.74}, "eV in a cell of twice the area": -0.15}}, {"charges": "+3/+2", "eV": {"HSE06": 0.89, "HISS": 1.21, "TASK": 0.36, "r²SCAN": 0.29}, "against GaN": {"in the gap": ["HSE06", "HISS", "TASK", "r²SCAN"]}, "in_HSE06": {"both_charges_can_be_the_lowest": false, "mass_weighted_distortion_angstrom_root_u": 4.1, "note": "The two charges differ in their bonds, so the distortion and any relaxation energy include that rebonding, which may have a barrier.", "from the edges of GaN, eV": {"over_valence": 0.89, "under_conduction": 2.32}, "from the edges of Al₀.₅Ga₀.₅N, eV": {"over_valence": 1.36, "under_conduction": 2.79}, "at the fixed atoms of charge +3": {"vertical_level_eV": 1.98, "relaxation_energy_eV": 1.08}, "at the fixed atoms of charge +2": {"vertical_level_eV": -0.27, "relaxation_energy_eV": 1.16}, "eV in a cell of twice the area": 0.85}}, {"charges": "+3/0", "eV": {"HSE06": 0.68, "HISS": 0.92, "TASK": -0.06, "r²SCAN": -0.08}, "against GaN": {"in the gap": ["HSE06", "HISS"], "under the valence edge": ["TASK", "r²SCAN"]}, "in_HSE06": {"both_charges_can_be_the_lowest": true, "mass_weighted_distortion_angstrom_root_u": 11.5, "note": "The two charges differ in their bonds, so the distortion and any relaxation energy include that rebonding, which may have a barrier.", "from the edges of GaN, eV": {"over_valence": 0.68, "under_conduction": 2.53}, "from the edges of Al₀.₅Ga₀.₅N, eV": {"over_valence": 1.14, "under_conduction": 3.0}, "eV in a cell of twice the area": 0.61}}, {"charges": "+2/+1", "eV": {"HSE06": 0.63, "HISS": 0.35, "TASK": -0.37, "r²SCAN": -0.35}, "against GaN": {"in the gap": ["HSE06", "HISS"], "under the valence edge": ["TASK", "r²SCAN"]}, "in_HSE06": {"both_charges_can_be_the_lowest": false, "mass_weighted_distortion_angstrom_root_u": 10.8, "note": "The two charges differ in their bonds, so the distortion and any relaxation energy include that rebonding, which may have a barrier.", "from the edges of GaN, eV": {"over_valence": 0.63, "under_conduction": 2.58}, "from the edges of Al₀.₅Ga₀.₅N, eV": {"over_valence": 1.1, "under_conduction": 3.05}, "at the fixed atoms of charge +2": {"vertical_level_eV": 2.61, "relaxation_energy_eV": 1.98}, "eV in a cell of twice the area": 0.48}}, {"charges": "+1/0", "eV": {"HSE06": 0.51, "HISS": 1.22, "TASK": -0.18, "r²SCAN": -0.16}, "against GaN": {"in the gap": ["HSE06", "HISS"], "under the valence edge": ["TASK", "r²SCAN"]}, "in_HSE06": {"both_charges_can_be_the_lowest": false, "mass_weighted_distortion_angstrom_root_u": 1.4, "from the edges of GaN, eV": {"over_valence": 0.51, "under_conduction": 2.7}, "from the edges of Al₀.₅Ga₀.₅N, eV": {"over_valence": 0.97, "under_conduction": 3.17}, "at the fixed atoms of charge +1": {"vertical_level_eV": 0.88, "relaxation_energy_eV": 0.38}, "at the fixed atoms of charge 0": {"vertical_level_eV": 0.14, "relaxation_energy_eV": 0.37}, "eV in a cell of twice the area": 0.51}}, {"charges": "0/−1", "eV": {"HSE06": 1.2, "HISS": 1.47, "TASK": 0.66, "r²SCAN": 0.74}, "against GaN": {"in the gap": ["HSE06", "HISS", "TASK", "r²SCAN"]}, "in_HSE06": {"both_charges_can_be_the_lowest": true, "mass_weighted_distortion_angstrom_root_u": 1.9, "from the edges of GaN, eV": {"over_valence": 1.2, "under_conduction": 2.01}, "from the edges of Al₀.₅Ga₀.₅N, eV": {"over_valence": 1.67, "under_conduction": 2.48}, "at the fixed atoms of charge 0": {"vertical_level_eV": 1.85, "relaxation_energy_eV": 0.65}, "at the fixed atoms of charge −1": {"vertical_level_eV": 0.64, "relaxation_energy_eV": 0.56}, "eV in a cell of twice the area": 1.19}}, {"charges": "−1/−2", "eV": {"HSE06": 1.63, "HISS": 2.03, "TASK": 1.13, "r²SCAN": 1.19}, "against GaN": {"in the gap": ["HSE06", "HISS", "TASK", "r²SCAN"]}, "in_HSE06": {"both_charges_can_be_the_lowest": true, "mass_weighted_distortion_angstrom_root_u": 1.5, "from the edges of GaN, eV": {"over_valence": 1.63, "under_conduction": 1.58}, "from the edges of Al₀.₅Ga₀.₅N, eV": {"over_valence": 2.1, "under_conduction": 2.05}, "at the fixed atoms of charge −1": {"vertical_level_eV": 2.23, "relaxation_energy_eV": 0.6}, "at the fixed atoms of charge −2": {"vertical_level_eV": 1.06, "relaxation_energy_eV": 0.57}, "eV in a cell of twice the area": 1.68}}, {"charges": "−2/−3", "eV": {"HSE06": 1.9, "HISS": 2.37, "TASK": 1.41, "r²SCAN": 1.43}, "against GaN": {"in the gap": ["HSE06", "HISS", "TASK", "r²SCAN"]}, "in_HSE06": {"both_charges_can_be_the_lowest": true, "mass_weighted_distortion_angstrom_root_u": 2.3, "note": "The two charges differ in their bonds, so the distortion and any relaxation energy include that rebonding, which may have a barrier.", "from the edges of GaN, eV": {"over_valence": 1.9, "under_conduction": 1.31}, "from the edges of Al₀.₅Ga₀.₅N, eV": {"over_valence": 2.37, "under_conduction": 1.78}, "at the fixed atoms of charge −2": {"vertical_level_eV": 2.73, "relaxation_energy_eV": 0.83}, "at the fixed atoms of charge −3": {"vertical_level_eV": 1.3, "relaxation_energy_eV": 0.6}, "eV in a cell of twice the area": 1.94}}], "U = E(q+1) + E(q−1) − 2E(q), in eV, by q": {"+3": {"HSE06": 1.04, "HISS": 0.94, "TASK": 1.08, "r²SCAN": 0.94}, "+2": {"HSE06": -0.26, "HISS": -0.86, "TASK": -0.73, "r²SCAN": -0.64}, "+1": {"HSE06": -0.13, "HISS": 0.87, "TASK": 0.19, "r²SCAN": 0.19}, "0": {"HSE06": 0.69, "HISS": 0.25, "TASK": 0.84, "r²SCAN": 0.9}, "−1": {"HSE06": 0.43, "HISS": 0.57, "TASK": 0.47, "r²SCAN": 0.45}, "−2": {"HSE06": 0.27, "HISS": 0.34, "TASK": 0.28, "r²SCAN": 0.24}}, "charge_states": [{"charge": "+4", "formation_energy_eV": {"HSE06": 7.8, "HISS": 7.0, "r²SCAN": 10.22}, "in_HSE06": {"net_spin_moment_mu_B": 1, "atoms": [{"atom": "N257", "bonds_angstrom": {"N229": 1.261, "Ga285": 2.04, "Al277": 2.092}, "bond_angles_degrees": [109.5, 116.9, 119.3], "iao_charge": -0.39, "iao_charge_in_the_clean_stack": -0.97}, {"atom": "N229", "bonds_angstrom": {"N257": 1.261, "N237": 1.392}, "bond_angles_degrees": [120.4], "iao_charge": 0.08, "iao_charge_in_the_clean_stack": -0.96}, {"atom": "N237", "bonds_angstrom": {"N229": 1.392, "Al247": 2.009, "Ga250": 2.088, "Ga221": 2.122}, "bond_angles_degrees": [100.2, 100.7, 103.1, 109.2, 117.8, 124.0], "iao_charge": -0.56, "iao_charge_in_the_clean_stack": -0.96}, {"atom": "N233", "bonds_angstrom": {"Al245": 1.88, "Ga254": 1.938, "Ga217": 1.954}, "bond_angles_degrees": [112.8, 114.2, 121.0], "iao_charge": -0.63, "iao_charge_in_the_clean_stack": -0.96}, {"atom": "Al213", "bonds_angstrom": {"N193": 1.846, "N201": 1.848, "N207": 1.852, "N165": 2.19}, "bond_angles_degrees": [91.6, 95.6, 95.6, 118.4, 118.6, 121.4], "iao_charge": 1.12, "iao_charge_in_the_clean_stack": 1.08}, {"atom": "Ga249", "bonds_angstrom": {"N225": 1.867, "N238": 1.875, "N265": 1.882}, "bond_angles_degrees": [115.8, 116.0, 122.4], "iao_charge": 0.91, "iao_charge_in_the_clean_stack": 0.84}, {"atom": "Ga255", "bonds_angstrom": {"N227": 1.869, "N236": 1.877, "N271": 1.881}, "bond_angles_degrees": [115.0, 115.6, 122.2], "iao_charge": 0.9, "iao_charge_in_the_clean_stack": 0.84}, {"atom": "Ga281", "bonds_angstrom": {"N297": 1.872, "N270": 1.882, "N261": 1.887}, "bond_angles_degrees": [115.5, 115.9, 121.2], "iao_charge": 0.9, "iao_charge_in_the_clean_stack": 0.84}], "distances_across_the_defect_angstrom": {"N257–N229": 1.26, "N229–N237": 1.39, "N257–N237": 2.3, "N229–N233": 2.94, "N257–N233": 3.37, "N237–N233": 3.42}, "new_bonds_angstrom": {"N165–Al213": 2.19, "N229–N237": 1.39, "N229–N257": 1.26}, "broken_bonds_angstrom": {"Al213–N229": 3.93, "N229–Ga249": 3.82, "N229–Ga255": 3.06, "N257–Ga281": 2.9}, "largest_move_of_a_host_atom_angstrom": {"within 5 Å": 1.96, "beyond": 0.2}, "hirshfeld_spins": {"N233": 0.75}, "hyperfine_couplings_MHz": [{"atom": "Ga254", "isotope": "Ga-69", "isotropic": -108.0, "principal_values": [-109.7, -108.4, -105.8]}, {"atom": "N233", "isotope": "N-14", "isotropic": 30.4, "principal_values": [-8.8, -8.2, 108.3]}, {"atom": "Ga217", "isotope": "Ga-69", "isotropic": -99.1, "principal_values": [-105.0, -100.6, -91.6]}, {"atom": "Al245", "isotope": "Al-27", "isotropic": -31.1, "principal_values": [-32.6, -32.0, -28.7]}], "localised_orbitals": [{"eV": 0.44, "spin": "down", "filling": 0.0, "share_on_the_near_atoms": 0.84, "largest_shares": {"N233": 0.67}}, {"eV": 1.31, "spin": "up", "filling": 0.0, "share_on_the_near_atoms": 0.82, "largest_shares": {"N229": 0.32, "N257": 0.22, "N237": 0.08, "Ga281": 0.06}}, {"eV": 1.34, "spin": "down", "filling": 0.0, "share_on_the_near_atoms": 0.81, "largest_shares": {"N229": 0.3, "N257": 0.21, "N237": 0.07, "Ga281": 0.07}}], "included_correction_for_periodic_images_eV": 1.4, "near_atoms_angstrom": {"N229": [0.21, -0.64, 0.19], "N257": [0.14, -0.46, 1.44], "N237": [1.43, -0.93, -0.41], "N233": [-0.03, 2.15, -0.68], "Ga221": [1.52, -0.91, -2.53], "Al277": [-1.61, -0.98, 2.45], "N193": [-0.02, 0.02, -3.2], "Ga217": [-0.02, 1.87, -2.61], "Ga250": [3.22, 0.05, 0.06], "Ga285": [1.76, -1.02, 2.55], "Ga254": [1.67, 2.81, -0.01], "Al245": [-1.66, 2.81, -0.01], "Al247": [1.61, -2.88, 0.04], "Ga281": [0.02, 2.18, 2.63], "Ga255": [-1.57, -3.13, 0.08], "Ga249": [-3.51, 0.2, 0.07], "N265": [-3.11, 0.02, 1.9], "N261": [-1.62, 2.74, 1.87], "N271": [-1.55, -2.79, 1.93], "N225": [-3.16, 1.88, -0.67], "N227": [0.05, -3.68, -0.66], "Al213": [-1.62, -0.91, -3.28], "N270": [1.66, 2.79, 1.95], "N207": [-1.57, -2.75, -3.11], "N201": [-3.2, 0.03, -3.12], "N297": [-0.01, 1.82, 4.47], "N236": [-3.23, -3.69, -0.6], "N238": [-4.84, -0.94, -0.6], "N165": [-1.58, -0.89, -5.47]}}, "change of HSE06's formation energy in a cell of twice the area, eV": 0.19, "higher_forms_without_the_electronic_search": {"r²SCAN": [{"eV_higher": 0.25, "net_spin_moment_mu_B": 1, "new_bonds_angstrom": {"Al213–N257": 2.04, "N229–N237": 1.27, "N229–N257": 1.4, "N237–Al277": 1.98, "N237–Ga285": 2.16, "Ga249–N257": 2.08, "Ga255–N257": 2.09}, "broken_bonds_angstrom": {"Al213–N229": 3.02, "Ga221–N237": 4.87, "N229–Ga249": 3.06, "N229–Ga255": 2.69, "N237–Al247": 3.53, "N237–Ga250": 4.05, "N257–Al277": 3.05, "N257–Ga281": 4.56, "N257–Ga285": 4.23}}]}}, {"charge": "+3", "formation_energy_eV": {"HSE06": 7.65, "HISS": 7.27, "r²SCAN": 9.57}, "in_HSE06": {"net_spin_moment_mu_B": 0, "atoms": [{"atom": "N257", "bonds_angstrom": {"N229": 1.26, "Ga285": 2.026, "Al277": 2.06}, "bond_angles_degrees": [111.0, 116.7, 118.7], "iao_charge": -0.39, "iao_charge_in_the_clean_stack": -0.97}, {"atom": "N229", "bonds_angstrom": {"N257": 1.26, "N237": 1.397}, "bond_angles_degrees": [120.2], "iao_charge": 0.1, "iao_charge_in_the_clean_stack": -0.96}, {"atom": "N237", "bonds_angstrom": {"N229": 1.397, "Al247": 1.995, "Ga250": 2.084, "Ga221": 2.117}, "bond_angles_degrees": [99.1, 100.2, 103.7, 110.1, 117.5, 124.6], "iao_charge": -0.56, "iao_charge_in_the_clean_stack": -0.96}, {"atom": "N233", "bonds_angstrom": {"Al245": 1.8, "Ga254": 1.864, "Ga217": 1.872}, "bond_angles_degrees": [109.2, 111.0, 118.2], "iao_charge": -1.0, "iao_charge_in_the_clean_stack": -0.96}, {"atom": "Al213", "bonds_angstrom": {"N193": 1.835, "N201": 1.849, "N207": 1.853, "N165": 2.247}, "bond_angles_degrees": [90.7, 94.4, 94.5, 118.8, 119.2, 121.1], "iao_charge": 1.12, "iao_charge_in_the_clean_stack": 1.08}, {"atom": "Ga249", "bonds_angstrom": {"N225": 1.862, "N238": 1.882, "N265": 1.886}, "bond_angles_degrees": [115.0, 116.3, 122.4], "iao_charge": 0.92, "iao_charge_in_the_clean_stack": 0.84}, {"atom": "Ga255", "bonds_angstrom": {"N227": 1.866, "N236": 1.88, "N271": 1.884}, "bond_angles_degrees": [114.3, 115.8, 122.4], "iao_charge": 0.9, "iao_charge_in_the_clean_stack": 0.84}, {"atom": "Ga281", "bonds_angstrom": {"N270": 1.877, "N261": 1.884, "N297": 1.891}, "bond_angles_degrees": [114.4, 114.6, 122.3], "iao_charge": 0.91, "iao_charge_in_the_clean_stack": 0.84}], "distances_across_the_defect_angstrom": {"N257–N229": 1.26, "N229–N237": 1.4, "N257–N237": 2.3, "N229–N233": 2.85, "N257–N233": 3.27, "N237–N233": 3.32}, "new_bonds_angstrom": {"N165–Al213": 2.25, "N229–N237": 1.4, "N229–N257": 1.26}, "broken_bonds_angstrom": {"Al213–N229": 3.9, "N229–Ga249": 3.81, "N229–Ga255": 3.01, "N257–Ga281": 2.9}, "largest_move_of_a_host_atom_angstrom": {"within 5 Å": 1.95, "beyond": 0.18}, "localised_orbitals": [{"eV": -0.65, "spin": "both", "filling": 1.0, "share_on_the_near_atoms": 0.75, "largest_shares": {"N233": 0.6}}, {"eV": 1.75, "spin": "both", "filling": 0.0, "share_on_the_near_atoms": 0.81, "largest_shares": {"N229": 0.31, "N257": 0.21, "Ga281": 0.07, "N237": 0.07}}, {"eV": 2.25, "spin": "both", "filling": 0.0, "share_on_the_near_atoms": 0.6, "largest_shares": {"Ga249": 0.23, "Ga255": 0.15, "N229": 0.08, "N265": 0.05}}], "included_correction_for_periodic_images_eV": 0.74, "near_atoms_angstrom": {"N229": [0.2, -0.69, 0.21], "N257": [0.13, -0.5, 1.45], "N237": [1.43, -0.95, -0.4], "N233": [-0.04, 2.02, -0.62], "Ga221": [1.5, -0.9, -2.51], "Al277": [-1.6, -0.99, 2.44], "Ga217": [-0.02, 1.88, -2.48], "Ga254": [1.58, 2.77, -0.05], "Al245": [-1.57, 2.78, -0.04], "N193": [-0.03, 0.03, -3.2], "Ga250": [3.2, 0.06, 0.05], "Ga285": [1.76, -1.02, 2.54], "Al247": [1.61, -2.88, 0.04], "Ga281": [0.02, 2.17, 2.59], "Ga255": [-1.57, -3.13, 0.08], "Ga249": [-3.49, 0.21, 0.07], "N265": [-3.11, 0.01, 1.9], "N261": [-1.62, 2.75, 1.88], "Al213": [-1.61, -0.9, -3.24], "N271": [-1.55, -2.8, 1.94], "N225": [-3.16, 1.89, -0.67], "N227": [0.05, -3.69, -0.65], "N270": [1.67, 2.79, 1.95], "N207": [-1.57, -2.75, -3.11], "N201": [-3.2, 0.04, -3.12], "N297": [-0.01, 1.82, 4.45], "N236": [-3.23, -3.68, -0.6], "N238": [-4.83, -0.93, -0.6], "N165": [-1.58, -0.89, -5.49]}}, "change of HSE06's formation energy in a cell of twice the area, eV": 0.19, "higher_forms_without_the_electronic_search": {"HSE06": [{"eV_higher": 0.04, "net_spin_moment_mu_B": 0, "new_bonds_angstrom": {"N165–Al213": 2.25, "N229–N257": 1.26, "N229–Al277": 2.06, "N229–Ga281": 2.02, "N233–N257": 1.4}, "broken_bonds_angstrom": {"Al213–N229": 5.02, "N229–Ga249": 3.4, "N229–Ga255": 3.93, "N257–Al277": 2.88, "N257–Ga281": 2.83, "N257–Ga285": 3.74}}], "r²SCAN": [{"eV_higher": 0.04, "net_spin_moment_mu_B": 0, "new_bonds_angstrom": {"N165–Al213": 2.27, "N229–N257": 1.28, "N229–Al277": 2.05, "N229–Ga281": 2.02, "N233–N257": 1.42}, "broken_bonds_angstrom": {"Al213–N229": 5.03, "N229–Ga249": 3.43, "N229–Ga255": 3.92, "N257–Al277": 2.88, "N257–Ga281": 2.84, "N257–Ga285": 3.67}}, {"eV_higher": 0.19, "net_spin_moment_mu_B": 0, "new_bonds_angstrom": {"N229–N237": 1.42, "N237–N257": 1.28}, "broken_bonds_angstrom": {"Ga221–N237": 3.69, "N237–Al247": 3.09, "N237–Ga250": 3.82, "N257–Ga281": 2.84}}, {"eV_higher": 0.24, "net_spin_moment_mu_B": 0, "new_bonds_angstrom": {"N229–N233": 1.42, "N233–N257": 1.28}, "broken_bonds_angstrom": {"Ga217–N233": 3.69, "N233–Al245": 3.11, "N233–Ga254": 3.78, "N257–Ga285": 2.82}}, {"eV_higher": 0.31, "net_spin_moment_mu_B": 0, "new_bonds_angstrom": {"N165–Al213": 2.24, "N229–N233": 1.59, "N229–N237": 1.58, "N229–N257": 1.55}, "broken_bonds_angstrom": {"Al213–N229": 3.88, "N229–Ga249": 3.61, "N229–Ga255": 3.6}}, {"eV_higher": 0.46, "net_spin_moment_mu_B": 0, "new_bonds_angstrom": {"N229–N237": 1.57, "N233–N237": 1.6, "N237–N257": 1.55}, "broken_bonds_angstrom": {"Ga221–N237": 3.68, "N237–Al247": 3.68, "N237–Ga250": 3.67}}]}}, {"charge": "+2", "formation_energy_eV": {"HSE06": 8.54, "HISS": 8.48, "r²SCAN": 9.86}, "in_HSE06": {"net_spin_moment_mu_B": 1, "atoms": [{"atom": "N257", "bonds_angstrom": {"N229": 1.421, "Ga285": 1.986, "Al277": 1.987, "Ga281": 2.192}, "bond_angles_degrees": [100.1, 103.2, 107.8, 108.9, 109.3, 126.5], "iao_charge": -0.56, "iao_charge_in_the_clean_stack": -0.97}, {"atom": "N229", "bonds_angstrom": {"N257": 1.421, "N237": 1.449}, "bond_angles_degrees": [118.8], "iao_charge": -0.05, "iao_charge_in_the_clean_stack": -0.96}, {"atom": "N237", "bonds_angstrom": {"N229": 1.449, "Al247": 1.958, "Ga250": 2.049, "Ga221": 2.11}, "bond_angles_degrees": [99.2, 100.8, 102.7, 110.3, 117.4, 124.7], "iao_charge": -0.57, "iao_charge_in_the_clean_stack": -0.96}, {"atom": "N233", "bonds_angstrom": {"Al245": 1.799, "Ga217": 1.861, "Ga254": 1.866}, "bond_angles_degrees": [110.2, 111.8, 119.1], "iao_charge": -0.99, "iao_charge_in_the_clean_stack": -0.96}, {"atom": "Al213", "bonds_angstrom": {"N193": 1.832, "N201": 1.847, "N207": 1.85, "N165": 2.294}, "bond_angles_degrees": [89.9, 93.4, 93.5, 119.0, 119.4, 121.1], "iao_charge": 1.12, "iao_charge_in_the_clean_stack": 1.08}, {"atom": "Ga249", "bonds_angstrom": {"N225": 1.867, "N265": 1.882, "N238": 1.889}, "bond_angles_degrees": [114.9, 117.4, 121.2], "iao_charge": 0.91, "iao_charge_in_the_clean_stack": 0.84}, {"atom": "Ga255", "bonds_angstrom": {"N227": 1.867, "N271": 1.88, "N236": 1.901}, "bond_angles_degrees": [113.4, 116.4, 120.1], "iao_charge": 0.88, "iao_charge_in_the_clean_stack": 0.84}], "distances_across_the_defect_angstrom": {"N257–N229": 1.42, "N229–N237": 1.45, "N257–N237": 2.47, "N229–N233": 2.85, "N257–N233": 3.23, "N237–N233": 3.33}, "new_bonds_angstrom": {"N165–Al213": 2.29, "N229–N237": 1.45, "N229–N257": 1.42}, "broken_bonds_angstrom": {"Al213–N229": 3.91, "N229–Ga249": 3.72, "N229–Ga255": 2.96}, "largest_move_of_a_host_atom_angstrom": {"within 5 Å": 1.94, "beyond": 0.17}, "hirshfeld_spins": {"N229": 0.58, "N237": 0.1, "N257": 0.09}, "hyperfine_couplings_MHz": [{"atom": "Ga281", "isotope": "Ga-69", "isotropic": 194.0, "principal_values": [179.0, 179.3, 223.7]}, {"atom": "N229", "isotope": "N-14", "isotropic": 53.4, "principal_values": [15.3, 15.5, 129.6]}, {"atom": "Al247", "isotope": "Al-27", "isotropic": 49.8, "principal_values": [46.1, 46.7, 56.5]}, {"atom": "N237", "isotope": "N-14", "isotropic": 0.4, "principal_values": [-4.7, -3.9, 9.7]}], "localised_orbitals": [{"eV": -0.42, "spin": "up", "filling": 1.0, "share_on_the_near_atoms": 0.75, "largest_shares": {"N233": 0.39, "N257": 0.1, "N229": 0.1}}, {"eV": -0.26, "spin": "down", "filling": 1.0, "share_on_the_near_atoms": 0.78, "largest_shares": {"N233": 0.62}}, {"eV": -0.06, "spin": "up", "filling": 1.0, "share_on_the_near_atoms": 0.82, "largest_shares": {"N229": 0.28, "N233": 0.24, "N257": 0.1, "N237": 0.08}}, {"eV": 2.43, "spin": "down", "filling": 0.0, "share_on_the_near_atoms": 0.61, "largest_shares": {"Ga255": 0.2, "Ga249": 0.17, "N229": 0.13, "N236": 0.05}}, {"eV": 2.45, "spin": "up", "filling": 0.0, "share_on_the_near_atoms": 0.57, "largest_shares": {"Ga249": 0.22, "Ga255": 0.19, "N229": 0.06, "Al213": 0.05}}, {"eV": 2.73, "spin": "down", "filling": 0.0, "share_on_the_near_atoms": 0.81, "largest_shares": {"N229": 0.41, "N237": 0.07, "N257": 0.07, "Ga249": 0.06}}], "included_correction_for_periodic_images_eV": 0.32, "near_atoms_angstrom": {"N229": [0.13, -0.63, 0.27], "N257": [0.11, -0.23, 1.64], "N237": [1.41, -0.92, -0.35], "N233": [-0.03, 2.07, -0.62], "Ga221": [1.49, -0.88, -2.46], "Ga281": [0.04, 1.83, 2.4], "Al277": [-1.54, -0.96, 2.46], "Ga217": [-0.02, 1.89, -2.48], "Ga250": [3.16, 0.07, 0.06], "N193": [-0.03, 0.04, -3.19], "Al245": [-1.57, 2.79, -0.03], "Ga254": [1.59, 2.78, -0.04], "Ga285": [1.7, -1.0, 2.55], "Al247": [1.59, -2.82, 0.06], "Ga255": [-1.54, -3.06, 0.1], "Ga249": [-3.48, 0.22, 0.08], "N265": [-3.11, 0.0, 1.91], "Al213": [-1.61, -0.89, -3.21], "N227": [0.05, -3.68, -0.65], "N271": [-1.54, -2.79, 1.96], "N225": [-3.16, 1.89, -0.67], "N207": [-1.57, -2.74, -3.11], "N201": [-3.2, 0.04, -3.12], "N236": [-3.21, -3.65, -0.58], "N238": [-4.83, -0.92, -0.59], "N165": [-1.58, -0.88, -5.51]}}, "change of HSE06's formation energy in a cell of twice the area, eV": 0.15, "higher_forms_without_the_electronic_search": {"HSE06": [{"eV_higher": 0.17, "net_spin_moment_mu_B": 1, "new_bonds_angstrom": {"N229–N237": 1.45, "N237–N257": 1.42}, "broken_bonds_angstrom": {"Ga221–N237": 3.71, "N237–Al247": 3.0, "N237–Ga250": 3.76}}], "r²SCAN": [{"eV_higher": 0.18, "net_spin_moment_mu_B": 1, "new_bonds_angstrom": {"N229–N237": 1.47, "N237–N257": 1.44}, "broken_bonds_angstrom": {"Ga221–N237": 3.67, "N237–Al247": 3.0, "N237–Ga250": 3.73}}]}}, {"charge": "+1", "formation_energy_eV": {"HSE06": 9.18, "HISS": 8.82, "r²SCAN": 9.51}, "in_HSE06": {"net_spin_moment_mu_B": 0, "atoms": [{"atom": "N257", "bonds_angstrom": {"Al277": 1.907, "Ga285": 1.95, "Ga281": 1.95}, "bond_angles_degrees": [114.8, 116.4, 116.4], "iao_charge": -0.64, "iao_charge_in_the_clean_stack": -0.97}, {"atom": "N229", "bonds_angstrom": {"Al213": 1.9, "Ga249": 1.939, "Ga255": 1.94}, "bond_angles_degrees": [115.5, 115.5, 116.5], "iao_charge": -0.62, "iao_charge_in_the_clean_stack": -0.96}, {"atom": "N237", "bonds_angstrom": {"Al247": 1.896, "Ga250": 1.943, "Ga221": 1.95}, "bond_angles_degrees": [112.8, 114.9, 120.1], "iao_charge": -0.62, "iao_charge_in_the_clean_stack": -0.96}, {"atom": "N233", "bonds_angstrom": {"Al245": 1.896, "Ga254": 1.944, "Ga217": 1.951}, "bond_angles_degrees": [112.7, 114.9, 120.3], "iao_charge": -0.62, "iao_charge_in_the_clean_stack": -0.96}], "distances_across_the_defect_angstrom": {"N257–N229": 3.54, "N257–N237": 3.54, "N257–N233": 3.54, "N229–N237": 3.64, "N229–N233": 3.64, "N237–N233": 3.73}, "largest_move_of_a_host_atom_angstrom": {"within 5 Å": 0.33, "beyond": 0.03}, "hirshfeld_spins": {"N229": 0.76, "N233": -0.76, "N237": -0.75, "N257": 0.73}, "localised_orbitals": [{"eV": 1.06, "spin": "down", "filling": 0.0, "share_on_the_near_atoms": 0.8, "largest_shares": {"N229": 0.37, "N257": 0.32}}, {"eV": 1.11, "spin": "up", "filling": 0.0, "share_on_the_near_atoms": 0.83, "largest_shares": {"N233": 0.36, "N237": 0.34}}, {"eV": 1.5, "spin": "up", "filling": 0.0, "share_on_the_near_atoms": 0.84, "largest_shares": {"N237": 0.38, "N233": 0.35}}], "included_correction_for_periodic_images_eV": 0.09, "near_atoms_angstrom": {"N257": [-0.03, -0.02, 2.15], "N229": [-1.81, -1.04, -0.73], "N233": [-0.03, 2.14, -0.66], "N237": [1.84, -1.09, -0.66], "N193": [-0.02, -0.01, -3.15], "Ga281": [0.0, 1.89, 2.55], "Ga285": [1.64, -0.95, 2.55], "Ga217": [0.0, 1.84, -2.59], "Ga221": [1.6, -0.93, -2.59], "Al277": [-1.64, -0.95, 2.56], "Al213": [-1.59, -0.92, -2.61], "Ga249": [-3.23, 0.04, 0.03], "Ga255": [-1.58, -2.82, 0.03], "Ga254": [1.67, 2.8, 0.02], "Ga250": [3.26, 0.04, 0.02], "Al245": [-1.66, 2.81, 0.02], "Al247": [1.61, -2.85, 0.02]}}, "change of HSE06's formation energy in a cell of twice the area, eV": -0.01, "higher_forms_without_the_electronic_search": {"HSE06": [{"eV_higher": 0.05, "net_spin_moment_mu_B": 4}], "r²SCAN": [{"eV_higher": 0.06, "net_spin_moment_mu_B": 4}, {"eV_higher": 0.87, "net_spin_moment_mu_B": 0, "new_bonds_angstrom": {"N229–N237": 1.42, "N229–N257": 1.34}, "broken_bonds_angstrom": {"Al213–N229": 3.46, "N229–Ga249": 3.4, "N229–Ga255": 3.04, "N257–Ga281": 2.38}}, {"eV_higher": 0.96, "net_spin_moment_mu_B": 0, "new_bonds_angstrom": {"Ga221–Ga250": 2.81, "N229–N237": 1.57, "N233–N237": 1.6, "N237–N257": 1.55}, "broken_bonds_angstrom": {"Ga221–N237": 3.28, "N237–Al247": 3.47, "N237–Ga250": 3.35}}, {"eV_higher": 1.19, "net_spin_moment_mu_B": 2, "new_bonds_angstrom": {"Ga221–Ga250": 2.81, "N229–N237": 1.44, "N237–N257": 1.42}, "broken_bonds_angstrom": {"Ga221–N237": 3.51, "N237–Al247": 3.54, "N237–Ga250": 3.61}}, {"eV_higher": 1.4, "net_spin_moment_mu_B": 0}]}}, {"charge": "0", "formation_energy_eV": {"HSE06": 9.68, "HISS": 10.04, "r²SCAN": 9.34}, "in_HSE06": {"net_spin_moment_mu_B": 3, "atoms": [{"atom": "N257", "bonds_angstrom": {"Al277": 1.879, "Ga285": 1.925, "Ga281": 1.926}, "bond_angles_degrees": [113.8, 115.7, 115.7], "iao_charge": -0.73, "iao_charge_in_the_clean_stack": -0.97}, {"atom": "N229", "bonds_angstrom": {"Al213": 1.873, "Ga249": 1.916, "Ga255": 1.916}, "bond_angles_degrees": [114.3, 114.3, 115.5], "iao_charge": -0.72, "iao_charge_in_the_clean_stack": -0.96}, {"atom": "N237", "bonds_angstrom": {"Al247": 1.876, "Ga250": 1.924, "Ga221": 1.925}, "bond_angles_degrees": [112.0, 114.2, 119.5], "iao_charge": -0.7, "iao_charge_in_the_clean_stack": -0.96}, {"atom": "N233", "bonds_angstrom": {"Al245": 1.876, "Ga254": 1.925, "Ga217": 1.926}, "bond_angles_degrees": [112.0, 114.2, 119.6], "iao_charge": -0.7, "iao_charge_in_the_clean_stack": -0.96}], "distances_across_the_defect_angstrom": {"N257–N229": 3.42, "N257–N237": 3.45, "N257–N233": 3.45, "N229–N237": 3.54, "N229–N233": 3.55, "N237–N233": 3.65}, "largest_move_of_a_host_atom_angstrom": {"within 5 Å": 0.28, "beyond": 0.02}, "hirshfeld_spins": {"N233": 0.62, "N237": 0.62, "N229": 0.58, "N257": 0.57}, "hyperfine_couplings_MHz": [{"atom": "N233", "isotope": "N-14", "isotropic": 11.5, "principal_values": [0.5, 0.6, 33.4]}, {"atom": "N237", "isotope": "N-14", "isotropic": 11.5, "principal_values": [0.5, 0.7, 33.3]}, {"atom": "N229", "isotope": "N-14", "isotropic": 12.0, "principal_values": [1.8, 1.9, 32.3]}, {"atom": "N257", "isotope": "N-14", "isotropic": 11.9, "principal_values": [1.8, 1.9, 32.0]}], "localised_orbitals": [{"eV": 0.31, "spin": "down", "filling": 1.0, "share_on_the_near_atoms": 0.77, "largest_shares": {"N229": 0.19, "N257": 0.18, "N237": 0.15, "N233": 0.15}}, {"eV": 1.61, "spin": "down", "filling": 0.0, "share_on_the_near_atoms": 0.84, "largest_shares": {"N229": 0.28, "N233": 0.23, "N237": 0.22}}, {"eV": 1.68, "spin": "down", "filling": 0.0, "share_on_the_near_atoms": 0.83, "largest_shares": {"N233": 0.26, "N237": 0.23, "N229": 0.21}}, {"eV": 1.76, "spin": "down", "filling": 0.0, "share_on_the_near_atoms": 0.82, "largest_shares": {"N257": 0.47, "N237": 0.13, "N233": 0.09}}], "included_correction_for_periodic_images_eV": 0.0, "near_atoms_angstrom": {"N257": [-0.03, -0.02, 2.09], "N229": [-1.75, -1.01, -0.69], "N233": [-0.03, 2.09, -0.64], "N237": [1.79, -1.07, -0.64], "Ga281": [0.0, 1.86, 2.52], "Ga285": [1.61, -0.94, 2.52], "Ga217": [0.0, 1.83, -2.55], "Al213": [-1.58, -0.91, -2.55], "Ga221": [1.59, -0.92, -2.55], "Al277": [-1.61, -0.93, 2.53], "N193": [-0.02, -0.01, -3.17], "Ga249": [-3.19, 0.03, 0.02], "Ga255": [-1.57, -2.78, 0.02], "Ga254": [1.64, 2.78, 0.02], "Ga250": [3.23, 0.03, 0.02], "Al245": [-1.64, 2.78, 0.02], "Al247": [1.59, -2.81, 0.02]}}, "change of HSE06's formation energy in a cell of twice the area, eV": -0.01, "higher_forms_without_the_electronic_search": {"HSE06": [{"eV_higher": 0.07, "net_spin_moment_mu_B": 1}], "r²SCAN": [{"eV_higher": 0.14, "net_spin_moment_mu_B": 1}]}}, {"charge": "−1", "formation_energy_eV": {"HSE06": 10.88, "HISS": 11.51, "r²SCAN": 10.08}, "in_HSE06": {"net_spin_moment_mu_B": 2, "atoms": [{"atom": "N257", "bonds_angstrom": {"Al277": 1.884, "Ga285": 1.932, "Ga281": 1.932}, "bond_angles_degrees": [115.5, 117.4, 117.4], "iao_charge": -0.65, "iao_charge_in_the_clean_stack": -0.97}, {"atom": "N229", "bonds_angstrom": {"Al213": 1.887, "Ga249": 1.924, "Ga255": 1.927}, "bond_angles_degrees": [115.3, 115.4, 118.0], "iao_charge": -0.63, "iao_charge_in_the_clean_stack": -0.96}, {"atom": "N237", "bonds_angstrom": {"Al247": 1.809, "Ga250": 1.867, "Ga221": 1.87}, "bond_angles_degrees": [109.2, 112.5, 118.8], "iao_charge": -0.97, "iao_charge_in_the_clean_stack": -0.96}, {"atom": "N233", "bonds_angstrom": {"Al245": 1.807, "Ga254": 1.869, "Ga217": 1.87}, "bond_angles_degrees": [109.0, 112.6, 118.7], "iao_charge": -0.97, "iao_charge_in_the_clean_stack": -0.96}], "distances_across_the_defect_angstrom": {"N257–N233": 3.43, "N257–N237": 3.43, "N257–N229": 3.53, "N229–N233": 3.54, "N229–N237": 3.54, "N237–N233": 3.56}, "largest_move_of_a_host_atom_angstrom": {"within 5 Å": 0.3, "beyond": 0.03}, "hirshfeld_spins": {"N229": 0.73, "N257": 0.71}, "hyperfine_couplings_MHz": [{"atom": "N229", "isotope": "N-14", "isotropic": 17.2, "principal_values": [-1.9, -1.8, 55.3]}, {"atom": "N257", "isotope": "N-14", "isotropic": 17.2, "principal_values": [-1.5, -1.5, 54.5]}, {"atom": "N237", "isotope": "N-14", "isotropic": 4.0, "principal_values": [1.9, 2.2, 7.8]}, {"atom": "N233", "isotope": "N-14", "isotropic": 3.8, "principal_values": [1.9, 2.1, 7.4]}], "localised_orbitals": [{"eV": 0.29, "spin": "up", "filling": 1.0, "share_on_the_near_atoms": 0.75, "largest_shares": {"N237": 0.31, "N233": 0.31}}, {"eV": 0.31, "spin": "down", "filling": 1.0, "share_on_the_near_atoms": 0.76, "largest_shares": {"N233": 0.28, "N237": 0.27, "N257": 0.05, "N229": 0.04}}, {"eV": 0.61, "spin": "up", "filling": 1.0, "share_on_the_near_atoms": 0.78, "largest_shares": {"N233": 0.33, "N237": 0.33}}, {"eV": 0.9, "spin": "down", "filling": 1.0, "share_on_the_near_atoms": 0.8, "largest_shares": {"N237": 0.35, "N233": 0.34}}, {"eV": 2.04, "spin": "down", "filling": 0.0, "share_on_the_near_atoms": 0.82, "largest_shares": {"N229": 0.33, "N257": 0.28, "N237": 0.06, "N233": 0.06}}, {"eV": 2.37, "spin": "down", "filling": 0.0, "share_on_the_near_atoms": 0.82, "largest_shares": {"N257": 0.37, "N229": 0.35}}], "included_correction_for_periodic_images_eV": 0.11, "near_atoms_angstrom": {"N233": [-0.05, 2.03, -0.59], "N237": [1.74, -1.06, -0.59], "N257": [-0.03, -0.02, 2.16], "N229": [-1.8, -1.04, -0.71], "Ga217": [-0.01, 1.83, -2.45], "Ga221": [1.58, -0.92, -2.44], "Ga281": [0.0, 1.88, 2.49], "Ga285": [1.63, -0.95, 2.49], "Al213": [-1.57, -0.91, -2.58], "N193": [-0.02, -0.01, -3.16], "Al277": [-1.63, -0.94, 2.54], "Ga254": [1.58, 2.74, -0.01], "Ga250": [3.17, -0.01, -0.01], "Al245": [-1.58, 2.78, 0.0], "Ga249": [-3.2, 0.05, 0.02], "Al247": [1.62, -2.77, 0.0], "Ga255": [-1.56, -2.81, 0.02]}}, "change of HSE06's formation energy in a cell of twice the area, eV": -0.01, "higher_forms_without_the_electronic_search": {"r²SCAN": [{"eV_higher": 0.68, "net_spin_moment_mu_B": 0}]}}, {"charge": "−2", "formation_energy_eV": {"HSE06": 12.51, "HISS": 13.54, "r²SCAN": 11.27}, "in_HSE06": {"net_spin_moment_mu_B": 1, "atoms": [{"atom": "N257", "bonds_angstrom": {"Al277": 1.798, "Ga285": 1.858, "Ga281": 1.858}, "bond_angles_degrees": [115.3, 118.2, 118.2], "iao_charge": -0.99, "iao_charge_in_the_clean_stack": -0.97}, {"atom": "N229", "bonds_angstrom": {"Al213": 1.882, "Ga249": 1.922, "Ga255": 1.926}, "bond_angles_degrees": [116.2, 116.4, 117.4], "iao_charge": -0.62, "iao_charge_in_the_clean_stack": -0.96}, {"atom": "N237", "bonds_angstrom": {"Al247": 1.801, "Ga221": 1.851, "Ga250": 1.858}, "bond_angles_degrees": [110.8, 114.2, 118.9], "iao_charge": -0.98, "iao_charge_in_the_clean_stack": -0.96}, {"atom": "N233", "bonds_angstrom": {"Al245": 1.8, "Ga217": 1.851, "Ga254": 1.86}, "bond_angles_degrees": [110.6, 114.4, 118.8], "iao_charge": -0.98, "iao_charge_in_the_clean_stack": -0.96}], "distances_across_the_defect_angstrom": {"N257–N233": 3.51, "N257–N237": 3.52, "N257–N229": 3.56, "N229–N233": 3.58, "N229–N237": 3.58, "N237–N233": 3.63}, "largest_move_of_a_host_atom_angstrom": {"within 5 Å": 0.31, "beyond": 0.04}, "hirshfeld_spins": {"N229": 0.74}, "hyperfine_couplings_MHz": [{"atom": "N229", "isotope": "N-14", "isotropic": 34.9, "principal_values": [-3.9, -3.5, 112.0]}, {"atom": "Ga249", "isotope": "Ga-69", "isotropic": -104.7, "principal_values": [-106.4, -105.6, -102.2]}, {"atom": "Ga255", "isotope": "Ga-69", "isotropic": -100.9, "principal_values": [-102.7, -101.6, -98.3]}, {"atom": "Al213", "isotope": "Al-27", "isotropic": -29.1, "principal_values": [-30.8, -30.2, -26.2]}], "localised_orbitals": [{"eV": 1.12, "spin": "up", "filling": 1.0, "share_on_the_near_atoms": 0.79, "largest_shares": {"N233": 0.34, "N237": 0.34}}, {"eV": 1.19, "spin": "down", "filling": 1.0, "share_on_the_near_atoms": 0.8, "largest_shares": {"N233": 0.35, "N237": 0.33}}, {"eV": 1.2, "spin": "up", "filling": 1.0, "share_on_the_near_atoms": 0.75, "largest_shares": {"N257": 0.45, "N237": 0.12, "N233": 0.11}}, {"eV": 1.28, "spin": "down", "filling": 1.0, "share_on_the_near_atoms": 0.76, "largest_shares": {"N257": 0.45, "N237": 0.12, "N233": 0.1}}, {"eV": 2.54, "spin": "down", "filling": 0.0, "share_on_the_near_atoms": 0.84, "largest_shares": {"N229": 0.68}}], "included_correction_for_periodic_images_eV": 0.39, "near_atoms_angstrom": {"N233": [-0.04, 2.07, -0.62], "N237": [1.77, -1.07, -0.62], "N257": [-0.05, -0.03, 2.2], "N229": [-1.81, -1.05, -0.72], "Ga217": [0.0, 1.84, -2.45], "Ga221": [1.59, -0.92, -2.45], "Ga281": [-0.01, 1.81, 2.49], "Ga285": [1.56, -0.91, 2.48], "Al277": [-1.57, -0.91, 2.56], "Al213": [-1.56, -0.9, -2.58], "Ga254": [1.58, 2.74, 0.0], "Ga250": [3.17, -0.01, 0.0], "N193": [-0.02, -0.01, -3.17], "Ga249": [-3.19, 0.05, 0.05], "Al245": [-1.57, 2.78, 0.01], "Ga255": [-1.55, -2.8, 0.04], "Al247": [1.62, -2.76, 0.0]}}, "change of HSE06's formation energy in a cell of twice the area, eV": 0.04}, {"charge": "−3", "formation_energy_eV": {"HSE06": 14.41, "HISS": 15.91, "r²SCAN": 12.71}, "in_HSE06": {"net_spin_moment_mu_B": 0, "atoms": [{"atom": "N257", "bonds_angstrom": {"Al277": 1.816, "Ga285": 1.865, "Ga281": 1.866, "Al305": 2.255}, "bond_angles_degrees": [88.6, 89.3, 89.3, 118.7, 120.6, 120.7], "iao_charge": -1.0, "iao_charge_in_the_clean_stack": -0.97}, {"atom": "N229", "bonds_angstrom": {"Al213": 1.793, "Ga249": 1.842, "Ga255": 1.844}, "bond_angles_degrees": [114.6, 114.6, 116.1], "iao_charge": -0.99, "iao_charge_in_the_clean_stack": -0.96}, {"atom": "N237", "bonds_angstrom": {"Al247": 1.799, "Ga250": 1.85, "Ga221": 1.85}, "bond_angles_degrees": [111.0, 113.4, 120.2], "iao_charge": -0.99, "iao_charge_in_the_clean_stack": -0.96}, {"atom": "N233", "bonds_angstrom": {"Al245": 1.798, "Ga217": 1.851, "Ga254": 1.851}, "bond_angles_degrees": [111.1, 113.5, 120.0], "iao_charge": -0.99, "iao_charge_in_the_clean_stack": -0.96}], "distances_across_the_defect_angstrom": {"N229–N237": 3.54, "N229–N233": 3.55, "N237–N233": 3.63, "N257–N237": 3.73, "N257–N233": 3.73, "N257–N229": 3.75}, "new_bonds_angstrom": {"N257–Al305": 2.25}, "largest_move_of_a_host_atom_angstrom": {"within 5 Å": 0.59, "beyond": 0.09}, "localised_orbitals": [{"eV": 0.7, "spin": "both", "filling": 1.0, "share_on_the_near_atoms": 0.63, "largest_shares": {"N257": 0.2, "N237": 0.12, "N229": 0.11, "N233": 0.11}}, {"eV": 1.19, "spin": "both", "filling": 1.0, "share_on_the_near_atoms": 0.69, "largest_shares": {"N257": 0.3, "N237": 0.11, "N229": 0.1, "N233": 0.1}}, {"eV": 1.45, "spin": "both", "filling": 1.0, "share_on_the_near_atoms": 0.81, "largest_shares": {"N233": 0.35, "N237": 0.24, "N229": 0.11}}, {"eV": 1.55, "spin": "both", "filling": 1.0, "share_on_the_near_atoms": 0.8, "largest_shares": {"N229": 0.36, "N237": 0.21, "N233": 0.12}}], "included_correction_for_periodic_images_eV": 0.85, "near_atoms_angstrom": {"N229": [-1.75, -1.02, -0.69], "N233": [-0.03, 2.08, -0.6], "N237": [1.78, -1.07, -0.6], "N257": [-0.02, -0.01, 2.48], "Ga217": [-0.01, 1.82, -2.44], "Ga221": [1.57, -0.92, -2.43], "Al213": [-1.58, -0.91, -2.47], "Ga281": [0.0, 1.85, 2.5], "Ga285": [1.6, -0.93, 2.5], "Ga249": [-3.13, -0.01, 0.01], "Ga255": [-1.57, -2.72, 0.0], "Al277": [-1.59, -0.92, 2.55], "N193": [-0.03, -0.02, -3.16], "Ga250": [3.18, -0.01, -0.01], "Ga254": [1.58, 2.76, -0.01], "Al245": [-1.58, 2.77, 0.0], "Al247": [1.61, -2.76, 0.0], "Al305": [0.0, 0.0, 4.74]}}, "change of HSE06's formation energy in a cell of twice the area, eV": 0.08}], "agreement_of_the_functionals": {"formation_energies_of_one_sign": "8 of 8"}, "run_times": ["r²SCAN relaxation in our DFT code (320 atoms): 85 s on 16 vCPUs (AMD EPYC).", "search of the defect's forms with the learned potential PET-MAD, 2 runs (319 atoms): 455 to 580 s each on 16 vCPUs (AMD EPYC).", "r²SCAN single point with a search for lower states in our DFT code (320 atoms): 108 s on 32 vCPUs (AMD EPYC).", "r²SCAN rough single points on the proposed forms in our DFT code, 4 runs (319 atoms): 225 to 536 s each on 16 vCPUs (AMD EPYC, Intel Xeon).", "r²SCAN relaxation in our DFT code, 45 runs (319 to 320 atoms): 12 to 45 s each on one H100.", "relaxations with a learned potential, and not DFT, 16 runs (319 atoms): 10 to 17 s each on one shared H100.", "r²SCAN single point with a search for lower states in our DFT code, 8 runs (319 atoms): 15 to 42 s each on one H100.", "HSE06 relaxation in our DFT code (320 atoms): 271 s on 32 vCPUs (AMD EPYC).", "HSE06 single point with a search for lower states in our DFT code (320 atoms): 49 s on one H200.", "HSE06 relaxation in our DFT code, 20 runs (319 to 639 atoms): 19 to 145 s each on one H100.", "HSE06 single point with a search for lower states in our DFT code, 20 runs (319 atoms): 52 to 332 s each on one H100.", "HISS single point with a search for lower states in our DFT code, 8 runs (319 atoms): 64 to 183 s each on one H100.", "HISS single point with a search for lower states in our DFT code (320 atoms): 75 s on one H200.", "TASK single point with a search for lower states in our DFT code, 8 runs (319 atoms): 15 to 43 s each on one H100.", "TASK single point with a search for lower states in our DFT code (320 atoms): 121 s on 32 vCPUs (AMD EPYC).", "HSE06 relaxation in our DFT code (640 atoms): 41 s on one H200."]}